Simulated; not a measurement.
{"conductor": "OsAl (CsCl type)", "space_group": "Pm-3m (221)", "shape": "a free-standing wire along [100]", "atoms_in_the_bare_cut's_repeat": "Al3Os3", "nominal_diameter_nm_at_r²SCAN's_lattice": 0.59, "series": ["The wires of OsAl (CsCl type) along [100]"], "about": "The ballistic conductance counts the channels that are open along the current, with the atoms at rest. It's the most that this perfect periodic structure could pass, with ideal contacts, and isn't a resistivity: a real line conducts far less once it's longer than a mean free path, and roughness can scatter its surface's states most.", "method": "Plane-wave PAW DFT in VASP, in r²SCAN, PBEsol and RPBE, at 450 eV, with the datasets Al and Os, about 11 Å of vacuum and no dipole correction. The structure is r²SCAN's, and in PBEsol and RPBE it's scaled evenly to that method's own bulk volume, without being relaxed again. The self-consistent run, which gives the work function, has a Gaussian smearing of 0.06 eV, and k-points that span 60 Å or more. In its fixed potential we took the bands and their slopes at 78 k-points in r²SCAN, on a mesh that is 4 times as fine near the Fermi level. Our own script then continued each level linearly across its cell of that mesh, found the chemical potential at 300 K, and averaged the number of open channels over the electrons' energies. The bulk's values are calculated likewise, along the same direction. The nominal diameter and cross-section are those of a cylinder that holds the conductor's atoms at the bulk's mean volume for an atom. The excess energy is at 0 K, over as much of the bulk crystal as its atoms make. 1 fΩ m² is 10⁻¹⁵ Ω m², and one quantum is 77.5 µS.", "structure_found_by": "Of the round cuts of about this diameter through the crystal, we took the one that breaks the fewest bonds for its girth and keeps near the formula, by a count of bonds and not by DFT. It keeps r²SCAN's bulk lattice along its axis, in the shortest repeat. PBEsol relaxed all its atoms, both as cut and from a shaken start with no symmetry. The shaken one ended no lower, to within 4 meV, so r²SCAN then relaxed the other. Longer repeats and other packings weren't searched, so it needn't be the lowest form, and a real wire might reconstruct or break up. r²SCAN's relaxation has 0.1 eV of smearing, and k-points that span 80 Å or more. With those it also tried a start with parallel moments and one with mixed signs. The cell is 0.007 eV lower with moments, so it was relaxed again with them, and the other methods start from those. Each method's final run also started from larger moments, whose state is taken, with no further relaxation, if it's over 3 meV lower. r²SCAN was also searched again with its final run's settings, from parallel and mixed moments, and the lowest settled state is taken if it's over 3 meV lower, in that method alone and with no further relaxation. Another magnetic order may be lower still.", "tests": "Our sums gave free electrons' exact conductance within 1% in one, two and three dimensions, but they can miscount at a node or a small gap, usually upwards, unless the mesh there is very fine. Several metals' bulk conductances are within about 1% of those that a second code, our DFT code, gave by another method, and CoSi's and CuAl2's within 3%. A finer mesh moved most tested bulks' by at most about 1%. In six wires, of Cu, Ru, Mo, NiAl, CoSi and NbAs, a cutoff of 600 eV, 5 Å more vacuum or denser k-points in the self-consistent run moved r²SCAN's conductance by at most 1.3%, its excess energy by 0.2% and its work function by 0.09 eV (2%). Two other settings matter more. ", "lab_check": "The conductance hasn't been checked against measurements. The work functions missed our check, on 24 clean faces of ten elements, in films of 1.5 nm or more, against Derry, Kern and Worth's recommended values (as arXiv:1902.07811 quotes them). On average r²SCAN's were 0.28 eV (5.9%) off, PBEsol's 0.20 eV (4.2%) and RPBE's 0.41 eV (8.7%), mostly too low, where our mark was 5%. Their changes between faces were 38 to 43% off, against a mark of 35%, though about 89% had the right sign.", "doubts": ["Some of these results are doubtful; see the notes after them."], "results": {"r²SCAN": {"ballistic_conductance_along": {"[100]": {"in_quanta_of_2e2_over_h": 3.62, "per_area_of_the_cross_section_per_fOhm_m2": 1.04, "the_bulk's_per_fOhm_m2": 1.26, "over_the_bulk's": 0.827, "quanta_with_the_chemical_potential_shifted_by_eV": {"-0.2": 4.77, "-0.1": 3.5, "+0.1": 3.92, "+0.2": 3.54}, "percent_in_the_up_spin": 30, "conductivity_over_the_bulk's_if_all_states_had_one_lifetime": 0.563}}, "density_of_states_at_the_chemical_potential_per_eV_and_atom_of_the_conductor": 0.651, "the_bulk's_density_of_states": 0.623, "work_function_eV": 4.24, "excess_energy_eV_per_atom": 1.743, "excess_energy_per_nominal_surface_J_m2": 3.04, "moments_in_the_atoms'_spheres_muB": {"least": -0.01, "most": 0.8, "sum": 1.85}}, "PBEsol": {"lengths_scaled_by": 0.9991, "ballistic_conductance_along": {"[100]": {"in_quanta_of_2e2_over_h": 4.99, "per_area_of_the_cross_section_per_fOhm_m2": 1.44, "the_bulk's_per_fOhm_m2": 1.27, "over_the_bulk's": 1.14, "quanta_with_the_chemical_potential_shifted_by_eV": {"-0.2": 5.2, "-0.1": 5.55, "+0.1": 4.13, "+0.2": 2.88}, "percent_in_the_up_spin": 41, "conductivity_over_the_bulk's_if_all_states_had_one_lifetime": 0.637}}, "density_of_states_at_the_chemical_potential_per_eV_and_atom_of_the_conductor": 1.07, "the_bulk's_density_of_states": 0.643, "work_function_eV": 4.3, "excess_energy_eV_per_atom": 1.769, "excess_energy_per_nominal_surface_J_m2": 3.09, "moments_in_the_atoms'_spheres_muB": {"least": 0.0, "most": 0.49, "sum": 1.01}}, "RPBE": {"lengths_scaled_by": 1.0117, "ballistic_conductance_along": {"[100]": {"in_quanta_of_2e2_over_h": 4.71, "per_area_of_the_cross_section_per_fOhm_m2": 1.32, "the_bulk's_per_fOhm_m2": 1.23, "over_the_bulk's": 1.07, "quanta_with_the_chemical_potential_shifted_by_eV": {"-0.2": 4.75, "-0.1": 5.4, "+0.1": 3.96, "+0.2": 3.18}, "percent_in_the_up_spin": 39, "conductivity_over_the_bulk's_if_all_states_had_one_lifetime": 0.602}}, "density_of_states_at_the_chemical_potential_per_eV_and_atom_of_the_conductor": 1.02, "the_bulk's_density_of_states": 0.683, "work_function_eV": 4.17, "excess_energy_eV_per_atom": 1.51, "excess_energy_per_nominal_surface_J_m2": 2.57, "moments_in_the_atoms'_spheres_muB": {"least": 0.0, "most": 0.58, "sum": 1.18}}, "PBEsol+SOC": {"no_result": "It's magnetic in PBEsol, and we added spin–orbit coupling only where there are no moments."}}, "agreement_on_the_conductance_per_area": {"[100]": {"range_across_methods_as_percent_of_their_mean": 31, "it_is": "above the bulk's in some methods, and below it in others"}}, "inside_the_wire": {"about": "In r²SCAN. The shares of the conductance along [100] weigh each state by its projections on the atoms' spheres, which favour d orbitals.", "a_bond_joins_atoms_of_the_ideal_cut_within_A": 3.12, "percent_of_the_bulk's_bonds_lost": 43, "mean_change_in_a_bond's_length_percent": -0.7, "widest_distance_across_between_nuclei_A": 4.5, "percent_of_atoms_that_lost_a_bond": 100, "percent_of_the_conductance_on_those": 100}, "structure_in_r²SCAN": {"repeat_A": [[2.9976, 0.0, 0.0]], "currents'_directions": {"[100]": [1.0, 0.0, 0.0]}, "atoms_A": [["Al", 0.0, 2.855, 5.727], ["Os", 1.499, 4.479, 7.352], ["Os", 1.499, 1.992, 7.593], ["Al", 0.0, 3.263, 9.111], ["Os", 1.499, 4.722, 4.867], ["Al", 0.0, 6.24, 6.14]], "their_moments_muB": [-0.01, 0.78, 0.5, 0.0, 0.5, 0.0]}, "notes_on_the_results": {"doubts": ["It has moments in r²SCAN, unlike the bulk in these runs. r²SCAN tends to overestimate a metal's moments, so they may be too large or spurious.", "Its moments gain only 7 meV, on few k-points, and weren't checked on denser ones, which removed some such gains in other wires."]}, "run_times": ["r²SCAN relaxation of a bulk crystal, in VASP (2 atoms): 13 s on 16 vCPUs (AMD EPYC).", "r²SCAN bands of a bulk crystal, in VASP (2 atoms): 427 s on 16 vCPUs (AMD EPYC).", "PBEsol relaxation of a bulk crystal, in VASP, 2 runs (2 atoms): 7 to 10 s each on 16 vCPUs (AMD EPYC, Intel Xeon).", "PBEsol bands of a bulk crystal, in VASP (2 atoms): 176 s on 16 vCPUs (AMD EPYC).", "RPBE relaxation of a bulk crystal, in VASP, 2 runs (2 atoms): 8 to 12 s each on 16 vCPUs (AMD EPYC).", "RPBE bands of a bulk crystal, in VASP (2 atoms): 134 s on 16 vCPUs (Intel Xeon).", "PBEsol bands with spin–orbit coupling of a bulk crystal, in VASP (2 atoms): 697 s on 16 vCPUs (AMD EPYC).", "PBEsol relaxation of a wire, in VASP, 2 runs (6 atoms): 85 to 329 s each on 16 vCPUs (AMD EPYC).", "r²SCAN relaxation of a wire, in VASP, 2 runs (6 atoms): 117 to 621 s each on 16 vCPUs (AMD EPYC, Intel Xeon).", "r²SCAN single point of a wire, in VASP, 5 runs (6 atoms): 95 to 441 s each on 16 vCPUs (AMD EPYC, Intel Xeon).", "r²SCAN bands of a wire, in VASP (6 atoms): 733 s on 16 vCPUs (AMD EPYC).", "r²SCAN single point of a bulk crystal, in VASP (2 atoms): 49 s on 16 vCPUs (AMD EPYC).", "PBEsol bands of a wire, in VASP (6 atoms): 334 s on 16 vCPUs (AMD EPYC).", "PBEsol single point of a wire, in VASP (6 atoms): 69 s on 16 vCPUs (Intel Xeon).", "PBEsol single point of a bulk crystal, in VASP (2 atoms): 35 s on 16 vCPUs (AMD EPYC).", "RPBE bands of a wire, in VASP (6 atoms): 207 s on 16 vCPUs (AMD EPYC).", "RPBE single point of a wire, in VASP (6 atoms): 82 s on 16 vCPUs (AMD EPYC).", "RPBE single point of a bulk crystal, in VASP (2 atoms): 19 s on 16 vCPUs (AMD EPYC)."]}